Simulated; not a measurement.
{"formula": "Cs3NaMo2S8", "space_group": "P-3m1", "property": "band gap", "method": {"name": "HSE06, without phonons or spin–orbit coupling, but for the values that name the coupling", "program": "dft", "known_error": "In our tests on 150 semiconductors to which it gave 1 to 4 eV, HSE06 missed the measured gap by 0.3 eV on average, and was up to about 1 eV too narrow in ionic ones."}, "structure": {"cell": {"a": 7.203, "c": 9.654}, "sites": [["Cs", "1a", 0, 0, 0], ["Cs", "2d", "1/3", "2/3", 0.3586], ["Na", "1b", 0, 0, 0.5], ["Mo", "2d", "1/3", "2/3", 0.7743], ["S", "2d", "1/3", "2/3", 0.9978], ["S", "6i", 0.1686, 0.8314, 0.6949]], "relaxed_in": "r²SCAN+rVV10", "starting_structure": "a calculated one from the Alexandria database"}, "values": {"band_gap_eV": 2.45, "gap_type": "indirect", "valence_top_at": "Γ", "conduction_bottom_at": "M", "least_direct_gap_eV": 2.5, "least_direct_gap_at": "M", "band_gap_with_spin_orbit_eV": 2.45}, "ground_state": {"method": "r²SCAN+rVV10", "program": "dft", "energy_above_hull_meV_per_atom": 26, "band_gap_eV": 1.89, "magnetic_order": "none"}, "notes_on_the_results": {"notes": ["Spin–orbit coupling doesn't change the gap in r²SCAN on this structure, and so is taken not to change HSE06's."]}, "run_times": {"this_property": ["HSE06 single point with band energies (14 atoms, 36 k-points, bands at 3 k-points): 31 s on 16 vCPUs (Intel Xeon).", "r²SCAN single point, 2 runs (14 atoms): 6 s (36 k-points) and 13 s (100 k-points) on 4 vCPUs (Intel Xeon).", "r²SCAN single point with band energies, 2 runs (14 atoms, 36 k-points): 11 s (bands at 25 k-points) and 15 s (bands at 8 k-points) on 4 vCPUs (Intel Xeon).", "r²SCAN+SOC single point with band energies (14 atoms, 36 k-points, with a search for the band edges over many further k-points): 17 s on 16 vCPUs (Intel Xeon).", "Together these used 16 vCPU-minutes.", "Of these, the runs added for a study of the band edges with spin–orbit coupling (methods run: r²SCAN, r²SCAN+SOC) used 7.5 vCPU-minutes.", "A calculation may also rest on runs that weren't added for it."]}}